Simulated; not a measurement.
{"formula": "Ba2MgBiSb", "space_group": "Cmc2_1", "property": "point defect", "of": {"defect": "Bi vacancy"}, "method": {"name": "HSE06 supercell at one k-point, with the atoms held where r²SCAN+rVV10 left them after a search in PBEsol, and corrected for its size", "program": "VASP 6.6.1, with our DFT code for the band gap and the permittivities, and pydefect 0.10.1 for the correction", "known_error": "Seven anion vacancies' levels were 0.5 eV from measured ones on average."}, "notes": ["Charges from +3 to −1 were calculated, in a supercell of 50 atoms whose images lie 12.8 Å apart. There, at one mean-value k-point, away from Γ, VASP relaxed eleven defect structures with PBEsol, and then, with r²SCAN+rVV10, the best at each charge that the defect held. A relaxation stops, often at its first step in the second functional, once it is predicted to gain under 4 meV more in the first or 8 meV in the second, and that gain is counted. One that runs out of steps may have up to 50 meV left. The size correction (after Kumagai and Oba) uses a static permittivity of 15.3 to 15.9 by axis.", "The remaining notes are on the crystal's structure and ground state.", "The ground state's two gaps alone don't show whether spin–orbit coupling has inverted the bands.", "Without spin–orbit coupling, the gap in r²SCAN+rVV10 of a compound of Pb, Bi or Po can be far wider than the real one, as it is in PbTe and Bi₂Te₃.", "With spin–orbit coupling a gap in r²SCAN+rVV10 is usually too narrow, unless the bands are inverted, so it needn't be nearer the real one than the gap without."], "caution": "Some of these results are doubtful; see the notes after them.", "structure": {"cell": {"a": 4.957, "b": 18.597, "c": 8.423}, "sites": [["Ba", "4a", 0, 0.033, 0], ["Ba", "4a", 0, 0.2022, 0.3171], ["Mg", "4a", 0, 0.4085, 0.145], ["Bi", "4a", 0, 0.1693, 0.7258], ["Sb", "4a", 0, 0.44, 0.7946]], "relaxed_in": "r²SCAN+rVV10", "starting_structure": "a calculated one from the Open Quantum Materials Database"}, "values": {"host_band_gap_eV": 1.19, "stable_charges": [2, 1, 0], "transition_levels": [{"charges": "+2/+1", "above_valence_band_eV": 0.27, "below_conduction_band_eV": 0.93}, {"charges": "+1/0", "above_valence_band_eV": 0.98, "below_conduction_band_eV": 0.21}]}, "ground_state": {"method": "r²SCAN+rVV10", "program": "our DFT code", "energy_above_hull_meV_per_atom": 5, "magnetic_order": "none"}, "notes_on_the_results": {"notes": ["VASP then ran HSE06 on four of the defect's structures and on the perfect cell, with the atoms held. Those are the states that were stable in r²SCAN or might become so, and the hybrid hasn't tested any other charge. The valence-band top is the perfect cell's highest level, moved by r²SCAN's step from its k-point to the true top, and the gap of 1.2 eV is HSE06's by our DFT code. These values leave out spin–orbit coupling, which narrows the ground state's gap by 0.30 eV.", "As the Fermi level rises through the gap, the defect's charge goes from +2 to +1, then 0. (+2/+1) lies 0.27 eV above the valence-band top and 0.93 eV below the conduction-band bottom. (+1/0) lies 0.98 eV above the valence-band top and 0.21 eV below the conduction-band bottom. No negative state was found to be stable in the gap (though the crossing (0/−1) lies only 0.05 eV inside the conduction band).", "Counting from the valence-band top, the study from r²SCAN+rVV10's energies, in the same gap, has (+2/+1) at 0.27 eV; (+1/0) at 0.91 eV.", "At a charge of +2, with one unpaired electron, its 2 nearest Mg (at first 2.95 Å away) move about 0.2 Å outwards, and its 4 nearest Ba (at first 3.43 to 3.53 Å away) move by up to 0.3 Å outwards and 0.1 Å inwards. At a charge of +1, its 2 nearest Mg (at first 2.95 Å away) move about 0.05 Å inwards, and its 4 nearest Ba (at first 3.43 to 3.53 Å away) move by up to 0.1 Å outwards and 0.2 Å inwards. At a charge of 0, with one unpaired electron and 56% of the atoms' spin on two Mg, three Ba and one Bi, its 2 nearest Mg (at first 2.95 Å away) move about 0.15 Å inwards, and its 4 nearest Ba (at first 3.43 to 3.53 Å away) move by up to 0.3 Å inwards.", "That near the valence-band top, and at so high a charge, (+2/+1) may not lie in the gap at all, given the error of the correction for the cell's size.", "Another form of this crystal is 1 meV per atom lower, so this one may be unstable to a distortion that this supercell can't hold."]}, "run_times": {"this_property": ["Our DFT code, r²SCAN single point, 2 runs (10 atoms): 15 s (24 k-points) and 37 s (144 k-points) on 4 vCPUs (AMD EPYC).", "Our DFT code, r²SCAN single point with band energies, 2 runs (10 atoms, 24 k-points): 18 s (bands at 9 k-points) and 37 s (bands at 47 k-points) on 4 vCPUs (AMD EPYC).", "Our DFT code, HSE06 single point with band energies (10 atoms, 48 k-points, bands at 2 k-points): 1.8 min on 32 vCPUs (AMD EPYC).", "Our DFT code, r²SCAN single point with band energies (10 atoms, 48 k-points, bands at 4 k-points): 18 s on 4 vCPUs (AMD EPYC).", "Our DFT code, r²SCAN DFPT Γ-point phonons, permittivity and Born charges with their ground state (10 atoms, 60 k-points, 225-point k-mesh for the density and further k-points of its own for the field's response): 2.5 min on 16 vCPUs (AMD EPYC).", "pydefect, finite-size charge corrections, 15 runs: 1 to 4 s each on 4 vCPUs (AMD EPYC), summing to 35 s.", "Its runs, timed or not, include those on the perfect crystal, and the semilocal search for the defect's structures."]}}